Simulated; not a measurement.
{"formula": "NdVO4", "space_group": "I4_1/amd", "property": "the optical frequencies, with the atoms that move in each", "method": {"name": "lattice dynamics at Γ, starting from the crystal as relaxed in PBE", "program": "our DFT code", "run_in": "PBE", "as_run": ["Our DFT code calculated the vibrations at Γ by perturbation theory in PBE, for the relaxed crystal."], "in_general": "The harmonic frequencies at the zone centre of the primitive cell are calculated in the ground state's own method and magnetic order, for a metal or an insulator. They leave out the longitudinal shift, anharmonicity and the rest of the zone, so they can't show that a crystal is stable. Against 15 or more crystals' measurements, r²SCAN's and HSE06's highest frequency was typically 2 or 3% off, more if soft. Our DFT code gives the force constants, or VASP the forces on displaced atoms, from which our own scripts take them. The scripts impose the crystal's symmetry and the acoustic sum rule, and find the modes.", "caveats": ["Our PAW files hold the 4f electrons of Nd in the core, as those of a trivalent ion, so its 4f moments and levels are left out unless a method treats that shell by name."]}, "notes": ["Our DFT code calculated the vibrations at Γ by perturbation theory in PBE, for the relaxed crystal."], "structure": {"origin_choice": 2, "cell": {"a": 7.426, "c": 6.463}, "sites": [["Nd", "4a", 0, 0.75, 0.125], ["V", "4b", 0, 0.25, 0.375], ["O", "16h", 0, 0.0709, 0.2058]], "relaxed_in": "PBE", "starting_structure": "a measured one from the Crystallography Open Database"}, "values": {"lowest_optical_vibration_at_Γ_in_cm⁻¹": 94, "highest_vibration_at_Γ_without_the_longitudinal_shift_in_cm⁻¹": 862}, "notes_on_the_results": {"notes": ["Optical vibrations at Γ in cm⁻¹, each with the element that has the largest share of its kinetic energy: 94 (100% O), 113 (×2, 66% Nd), 123 (88% Nd), 151 (×2, 59% O), 158 (×2, 38% Nd), 160 (100% O), 212 (46% O), 227 (×2, 69% O), 235 (52% O), 251 (×2, 93% O), 261 (100% O), 298 (×2, 81% O), 329 (100% O), 368 (×2, 88% O), 371 (100% O), 431 (69% O), 437 (100% O), 458 (78% O), 756 (×2, 66% O), 781 (61% O), 787 (66% O), 794 (×2, 68% O), 849 (100% O), 862 (100% O). In a polar crystal these are the transverse frequencies.", "Each element's frequency in cm⁻¹, if one of its atoms moved in every primitive cell, all in step, with the other atoms held, as a root mean square over sites and directions: Nd 137, V 496 and O 473. The root mean square of all the frequencies at Γ, with the three acoustic ones as zero, is 439 cm⁻¹."]}, "run_times": {"this_calculation": ["Our DFT code, PBE DFPT Γ-point phonons with their ground state (12 atoms, 5×5×5 k-mesh): 52 s on 16 vCPUs (Intel Xeon)."]}}